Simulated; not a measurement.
{"formula": "Pt13In9", "space_group": "C2/m", "property": "Bader charges", "method": {"name": "r²SCAN, with Bader's analysis of the density", "program": "our DFT code", "known_error": "In our tests on over 100 crystals, our DFT code's and VASP's mean charges of an element differed by 0.01 e in the median, and by about 0.3 e at most, in perchlorates, where our DFT code's match a calculation with all the electrons."}, "notes": ["Sites are numbered by element in the order of the structure's list, and are given only where an element's atoms differ by 0.05 e or more.", "A Bader charge is not an oxidation state: in a salt it's usually smaller, and in an alloy it also counts how the atoms share the space.", "Our own script averages the atoms' charges, and gives any maximum of the density on a bond between two like atoms of a non-metal or metalloid to those atoms.", "Electrons between the atoms, as in an electride, count as an atom's unless the density has a maximum there.", "The values leave out spin–orbit coupling."], "structure": {"cell": {"a": 11.259, "b": 8.88, "c": 9.565, "beta": 125.53}, "sites": [["Pt", "2a", 0, 0, 0], ["Pt", "4f", 0.25, 0.25, 0.5], ["Pt", "4h", 0, 0.2459, 0.5], ["Pt", "4i", 0.2553, 0, 0.0063], ["Pt", "4i", 0.4556, 0, 0.6784], ["Pt", "8j", 0.1989, 0.2587, 0.1587], ["In", "2b", 0, 0.5, 0], ["In", "4i", 0.1797, 0, 0.6209], ["In", "4i", 0.2979, 0, 0.3342], ["In", "8j", 0.0366, 0.2125, 0.8095]], "relaxed_in": "r²SCAN", "starting_structure": "a calculated one from the Materials Project"}, "values": {"mean_charges_e": {"Pt": -0.67, "In": 0.96}, "charges_of_unlike_sites_e": {"Pt1": -0.61, "Pt2": -0.6, "Pt3": -0.7, "Pt4": -0.58, "Pt5": -0.74, "Pt6": -0.71, "In1": 0.9, "In2": 0.94, "In3": 1.01, "In4": 0.97}, "mean_basin_volumes_Å3": {"Pt": 19.5, "In": 15.0}}, "ground_state": {"method": "r²SCAN", "program": "our DFT code", "energy_above_hull_meV_per_atom": 59, "magnetic_order": "none"}, "run_times": {"this_property": ["Our DFT code, r²SCAN single point with Bader charges (22 atoms, 245 k-points): 42 s on 16 vCPUs (AMD EPYC)."]}}